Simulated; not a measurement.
{"formula": "KBaOsO4", "space_group": "I4mm", "property": "band gap", "method": {"name": "HSE06, without phonons or spin–orbit coupling", "program": "dft", "known_error": "In our one test on a magnet of a 4d or 5d metal HSE06's gap was about 2 eV wider than the measured one, and in 44 magnetic insulators of 3d metals it missed by 0.7 eV on average."}, "notes": ["Whether the gap is direct is judged in the zone of the magnetic cell, which is twice as large as the crystal's primitive cell and folds its bands.", "Spin–orbit coupling, which is left out, may change this gap.", "The remaining notes are on the crystal's structure and ground state.", "The magnetic orders were compared without spin–orbit coupling, which is strong on Os, and can change which is lowest.", "r²SCAN can choose the wrong magnetic order, or give one to a crystal that really has none."], "values": {"band_gap_eV": 2.12, "gap_type": "indirect", "least_direct_gap_eV": 2.26, "band_gap_with_spin_orbit_eV": null}, "structure": {"cell": {"a": 3.925, "c": 13.407}, "sites": [["K", "2a", 0, 0, 0], ["Ba", "2a", 0, 0, 0.3027], ["Os", "2a", 0, 0, 0.6438], ["O", "2a", 0, 0, 0.5005], ["O", "2a", 0, 0, 0.7945], ["O", "4b", 0, 0.5, 0.15]], "relaxed_in": "r²SCAN", "starting_structure": "a calculated one from the Alexandria database"}, "ground_state": {"method": "r²SCAN", "program": "dft", "energy_above_hull_meV_per_atom": 3, "band_gap_eV": 0.84, "band_gap_with_spin_orbit_eV": 0.74, "magnetic_order": "antiferromagnetic"}, "notes_on_the_results": {"notes": ["HSE06 with spin–orbit coupling isn't set up here for magnets. The change that the coupling makes in r²SCAN would leave a gap of 2.02 eV, but what it does to this partly filled shell there needn't hold in HSE06."]}, "run_times": {"this_property": ["HSE06 single point with band energies (14 atoms, 36 k-points, bands at 7 k-points, spin-polarised): 58 s on 16 vCPUs (Intel Xeon)."]}}